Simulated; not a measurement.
{"formula": "Al2TeO6", "space_group": "P4_2/mnm", "property": "Seebeck coefficient against doping and temperature", "of": {"carriers": "electrons"}, "method": {"name": "Boltzmann equation at a constant relaxation time, on r²SCAN's bands with spin–orbit coupling", "program": "The DFT code and BoltzTraP2 26.3.1", "known_error": "In our only tests with gaps over 1 eV in r²SCAN, on three oxides and TiCoSb, whose gaps reach 2.2 eV, it fell short of all 14 measured coefficients, typically by a third. Our checks add no k-points between the lines that a note describes, so a value can occasionally be off by several times what they show, above all where many bands cross near an edge, as in a supercell."}, "notes": ["Each mass is that of one parabolic band with as many electrons and the same conductivity or Seebeck coefficient.", "The values without an axis are for grains of all orientations side by side.", "While one sign of carrier conducts, the coefficient depends on how the relaxation time changes with energy, and not on its length. The second set of values has scattering in proportion to the density of states, which in doped crystals missed measurements by more, nearly always falling short, and sometimes had the wrong sign.", "The highest power factor is sought among the dopings of 10¹⁷ to 10²¹ per cm³ that give the coefficient the carriers' own sign, and leave the Fermi level within 0.5 eV of the gap.", "Doping only moves the Fermi level in the static crystal's bands, which is crude at 10²¹ per cm³. Phonon drag and polarons are left out, and whether the crystal can be so doped or so heated isn't calculated.", "The remaining notes are on the crystal's structure and ground state.", "The gap in r²SCAN is typically 20 to 30% too narrow, by our tests."], "caution": "Some of these results are doubtful; see the notes after them.", "structure": {"cell": {"a": 4.455, "c": 8.724}, "sites": [["Al", "4e", 0, 0, 0.335], ["Te", "2a", 0, 0, 0], ["O", "4f", 0.3066, 0.3066, 0], ["O", "8j", 0.3038, 0.3038, 0.332]], "relaxed_in": "r²SCAN", "starting_structure": "a guess, made by putting other elements into another crystal's structure, and relaxing or resizing it with learned potentials"}, "values": {"net_doping_per_cm3": [1e+18, 1e+19, 1e+20, 1e+21], "seebeck_coefficient_microvolt_per_K": {"300 K": [-393, -203, -64, null], "600 K": [-485, -290, -119, null], "900 K": [-540, -344, -162, -64]}, "seebeck_coefficient_with_scattering_by_density_of_states_microvolt_per_K": {"300 K": [-345, -160, -35, null], "600 K": [-431, -237, -73, null], "900 K": [-481, -285, -105, 26]}, "seebeck_coefficient_by_axis_microvolt_per_K": {"a": {"300 K": [-393, -204, -65, null], "600 K": [-485, -290, -119, null], "900 K": [-541, -345, -164, -78]}, "c": {"300 K": [-392, -203, -64, null], "600 K": [-484, -289, -118, null], "900 K": [-538, -342, -160, -33]}}, "conductivity_over_relaxation_time_1e18_per_ohm_m_s": {"300 K": [0.059, 0.58, 5.2, null], "600 K": [0.055, 0.54, 5.0, null], "900 K": [0.05, 0.5, 4.6, 25]}, "conductivity_over_relaxation_time_by_axis_1e18_per_ohm_m_s": {"a": {"300 K": [0.059, 0.58, 5.2, null], "600 K": [0.055, 0.54, 5.0, null], "900 K": [0.05, 0.5, 4.6, 27]}, "c": {"300 K": [0.06, 0.59, 5.3, null], "600 K": [0.055, 0.55, 5.0, null], "900 K": [0.051, 0.5, 4.6, 23]}}, "fermi_level_above_the_conduction_band_bottom_eV": {"300 K": [-0.05, 0.02, 0.16, null], "600 K": [-0.16, -0.04, 0.14, null], "900 K": [-0.3, -0.11, 0.11, 0.5]}, "conductivity_mass_in_electron_masses": {"300 K": [0.48, 0.48, 0.54, null], "600 K": [0.51, 0.52, 0.57, null], "900 K": [0.56, 0.57, 0.61, 1.1]}, "seebeck_mass_in_electron_masses": {"300 K": [0.46, 0.46, 0.47, null], "600 K": [0.47, 0.47, 0.48, null], "900 K": [0.48, 0.48, 0.49, 0.73]}, "highest_power_factor_over_relaxation_time_1e10_W_per_m_K2_s": {"300 K": 2.7, "600 K": 7.2, "900 K": 12}, "doping_at_that_power_factor_per_cm3": {"300 K": 3e+19, "600 K": 7e+19, "900 K": 1e+20}, "seebeck_coefficient_at_that_power_factor_microvolt_per_K": {"300 K": -135, "600 K": -143, "900 K": -147}, "gap_of_these_bands_eV": 3.07}, "ground_state": {"method": "r²SCAN", "program": "dft", "energy_above_hull_meV_per_atom": 0, "magnetic_order": "none"}, "notes_on_the_results": {"notes": ["The bands have a gap of 3.07 eV, against a gap of 3.06 eV without spin–orbit coupling.", "Within 0.3 eV of their bottom, the conduction bands have minima at Γ (one valley).", "The sums count the calculated bands' states within 1.2 eV of the band edges, with BoltzTraP2's limit on the Fermi function's argument (fd._FD_XMAX) set to 60. For the second set, our script finds the mean squared velocity at each energy in bins of 0.005 meV, on up to eight randomly shifted k-meshes.", "BoltzTraP2 interpolated the bands from 186 k-points that symmetry leaves distinct, and misses further points near the edges by about 1 meV. The crystal's lattice planes lie up to 8.7 Å apart, so each k-point near a band edge was put on a line of 12 across the zone, at right angles to those planes. As a check, the sums were repeated with lines of half as many, and with a Fourier series that is smoother from one line to the next, each time with other random shifts. That changes the given tables of Seebeck coefficients and conductivities by 3% or less, with a coefficient's size taken as at least 86 μV/K and at most 500.", "A null Seebeck coefficient at one doping is where the Fermi level would lie over 0.5 eV beyond the gap, which wasn't calculated."]}, "run_times": {"this_property": ["r²SCAN+SOC single point with band energies, 3 runs (18 atoms, 75 k-points): from 9 s (bands at 22 k-points) to 13 s (bands at 47 k-points) on 16 vCPUs (AMD EPYC), summing to 34 s.", "r²SCAN+SOC single point with band energies (18 atoms, 75 k-points, bands at 115 k-points): 2.0 min on 4 vCPUs (Intel Xeon).", "BoltzTraP2, band interpolation and Boltzmann transport, 3 runs (18 atoms, 8 bands): from 16 s (186 irreducible k-points) to 17 s (132 irreducible k-points) on 4 vCPUs (AMD EPYC), summing to 50 s.", "BoltzTraP2, band interpolation and search for valleys (18 atoms, 8 bands, 77 irreducible k-points): 2 s on 4 vCPUs (Intel Xeon).", "Together these used 20 vCPU-minutes."]}}